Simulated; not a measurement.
{"formula": "TiCrMnAl", "space_group": "F-43m", "property": "plasma frequency and Fermi velocity", "method": {"name": "r²SCAN", "program": "The DFT code and BoltzTraP2 26.3.1", "known_error": "In our tests on 28 metals, its plasma frequencies missed the measured ones by 13% in the median and were mostly too high, most of all in the magnets Fe and FeSn, at 1.7 and 2.6 times the measured."}, "notes": ["BoltzTraP2 interpolated the bands from 56 irreducible k-points. The sums over the Fermi surface are at 300 K, without spin–orbit coupling. The plasma frequency is Drude's, unscreened. All electrons are taken to have one mean free path λ, which isn't calculated. Correlations that make electrons heavier are left out.", "These are the figures of the magnetic order that is given, and can change much with that order.", "The remaining notes are on the crystal's structure and ground state.", "r²SCAN puts the magnetic metals Cr, Fe and Co too low in energy beside many of their compounds, so one that has been made can seem unstable, most of all where that element is among its competing phases.", "r²SCAN can give a metal moments that are too large, or that the real one lacks, and can choose the wrong order."], "caution": "The crystal's structure or ground state is in some doubt; see the notes after the results.", "values": {"plasma_frequency_eV": 1.34, "rms_fermi_velocity_1e5_m_per_s": 1.44, "resistivity_times_mean_free_path_1e-16_ohm_m2": 42.6, "spin_polarisation_of_current_percent": -79}, "structure": {"cell": {"a": 6.049}, "sites": [["Ti", "4a", 0, 0, 0], ["Cr", "4c", 0.25, 0.25, 0.25], ["Mn", "4d", 0.75, 0.75, 0.75], ["Al", "4b", 0.5, 0.5, 0.5]], "relaxed_in": "r²SCAN", "starting_structure": "a calculated one from the Open Quantum Materials Database"}, "ground_state": {"method": "r²SCAN", "program": "dft", "energy_above_hull_meV_per_atom": 75, "magnetic_order": "ferrimagnetic", "kind_of_order_is_decided_in_this_method": false}, "notes_on_the_results": {"notes": ["The mean plasma frequency is 0.43 eV for the majority spin and 1.27 eV for the minority spin, which add in squares. In these sums the two spins have 0.02 and 0.43 states per eV and atom, with root-mean-square velocities of 2.04 and 1.40 × 10⁵ m/s. With one relaxation time, the current's spin polarisation is 79%, in favour of the minority spin.", "The remaining notes are on the crystal's structure and ground state.", "The magnetic order is undecided, since the lowest states are too close to rank with confidence.", "In its magnetic order, a distortion shifts atoms by up to 0.05 Å, which is averaged out in the structure that is given."]}, "run_times": {"this_property": ["r²SCAN single point with band energies, 3 runs (16 atoms, 1,024 k-points, spin-polarised): from 29 s (bands at 28 k-points) to 2.0 min (bands at 320 k-points) on 16 vCPUs (AMD EPYC), summing to 3.1 min.", "BoltzTraP2, band interpolation and Boltzmann transport, 2 runs (16 atoms, 20 bands): 5 s (28 irreducible k-points) and 7 s (56 irreducible k-points) on 4 vCPUs (AMD EPYC).", "Together these used 50 vCPU-minutes."]}}